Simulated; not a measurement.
{"formula": "C9H14AgN5S3", "space_group": "P6_3/m", "property": "refractive index and optical absorption", "method": {"name": "r²SCAN+rVV10 by independent particles, moved to HSE06's gap, without excitons, local fields, phonons or spin–orbit coupling", "program": "dft", "known_error": "In our tests on 54 crystals with direct gaps over 1.2 eV, it missed the refractive index measured below the gap by 3% on average, while Abbe numbers were about a quarter too high, and absorption near the edge was often only half the measured."}, "notes": ["Local fields would lower the index and the absorption most for light polarised perpendicular to its chains.", "The remaining notes are on the crystal's structure and ground state.", "r²SCAN+rVV10 puts Cu's and Ag's filled d levels too high, so such a compound's gap is typically 0.6 to 1.1 eV too narrow, and can close."], "structure": {"cell": {"a": 10.066, "c": 7.117}, "sites": [["Ag", "2b", 0, 0, 0], ["C", "6h", 0.1767, 0.3563, 0.25], ["C", "12i", 0.1761, 0.6236, 0.6425], ["N", "4f", "1/3", "2/3", 0.5752], ["N", "6h", 0.1549, 0.4607, 0.25], ["H", "4f", "1/3", "2/3", 0.0699], ["H", "12i", 0.0984, 0.5102, 0.5866], ["H", "12i", 0.148, 0.7066, 0.5847], ["S", "6h", 0.0027, 0.7903, 0.25]], "relaxed_in": "r²SCAN+rVV10", "starting_structure": "a measured one from the Crystallography Open Database"}, "values": {"refractive_index_at_long_wavelengths": 1.89, "electronic_permittivity": 3.57, "refractive_index_at_589_nm": 1.94, "refractive_index_at_589_nm_by_polarisation": {"across c": 2.01, "along c": 1.77}, "birefringence_at_long_wavelengths": 0.212, "birefringence_at_589_nm": 0.238, "abbe_number": 27, "onset_of_direct_absorption_at_1_per_μm_eV": 4.57, "onset_above_band_gap_eV": 0.25, "onset_of_direct_absorption_at_10_per_μm_eV": 5.07, "direct_absorption_at_589_nm_per_μm": 0, "efficiency_of_an_ideal_solar_cell_0.5_μm_thick_by_direct_absorption_percent": 0.0}, "ground_state": {"method": "r²SCAN+rVV10", "program": "dft", "energy_above_hull_meV_per_atom": 196, "magnetic_order": "none"}, "notes_on_the_results": {"notes": ["Every transition is moved up by 0.90 eV, which makes the least direct gap 4.33 eV, as in HSE06. That is also its band gap.", "The transition across r²SCAN+rVV10's least direct gap, at Γ, is forbidden or nearly so: its Kane energy 2|p|²/m is under 0.01 eV. The first transition at that point whose mean Kane energy is 1 eV or more lies 0.54 eV higher.", "Some polarisation reaches 1 per μm at 4.56 eV, and at 5.09 eV all of them do, a spread of 0.53 eV. By axis, it is first reached at 4.56 eV across c and 5.09 eV along c.", "Up to 11 eV, the mean ε₂, smoothed, has peaks of 7.7 at 5.9 eV, 2.9 at 7.3 eV and 2.7 at 10.3 eV.", "The onsets share the error of HSE06's gap. In our tests on crystals other than halides to which it gave 4 to 6 eV, HSE06 missed 14 measured band gaps by 0.4 eV on average, nearly always too narrow, and 28 edges of absorption by as much, either way."]}, "run_times": {"this_property": ["HSE06 single point with band energies (64 atoms, 12 k-points, bands at 4 k-points): 58 s on 16 vCPUs (AMD EPYC).", "r²SCAN+rVV10 single point with independent-particle optics, 2 runs (64 atoms, 36 k-points): 24 s (1 k-point for the optics, 89 empty bands) and 11 min (153 empty bands) on 16 vCPUs (AMD EPYC).", "Together these used 3.4 vCPU-hours."]}}